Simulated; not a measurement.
{"subject": "A step of wet etching: the Ti–O bond of Ti(OSiH₃)₂(OH)–OSiH₃, attacked in water by H₃PO₄, with 3 further water molecules", "context": "The cluster is a free molecule that stands for one site of a silicate of Ti, with no lattice to hold it. A metal starts with at most four neighbours here, fewer than it has in many solids, and so may react far more easily than its film. Its levels include its uptake of water, which is taken to be fast, so they aren't like for like with a nonmetal's. It can take up only the case's own few waters, which it shares with any second metal, so it may still have too few. The etchant is met in hot phosphoric acid. Clusters and etchants are crossed systematically, so this needn't be a workable etch, and one step's rate isn't a film's etch rate.", "cluster_smiles": "[OH][Ti:1]([O][SiH3])([O][SiH3])[O:2][SiH3]", "etchant_smiles": "[OH:3]P(O)(O)=O", "numbered_atoms": "1 is the centre, 2 leaves it, and 3 or an atom like it attacks. Protons on N, O, S and halogens are free to move, so the names are of the starting forms.", "total_charge": 0, "method": {"search": "A learned potential (OrbMol-v2), with a correction for the solvent that we fitted to DFT, searched at random for the complexes, intermediates and saddles, with protons passing directly or by way of the other molecules. It kept only paths on which the named etchant breaks the named bond, though a water may bind the centre too, and which leave the cluster's other bonds whole. So an attack by another of the molecules, on another bond or on a capping group may be faster. It also left out structures with a further bridge to a metal, which can be much lower. Most of that search ran on a quicker network that we taught to copy the potential, which then refined the lowest. A second search tried more of the waters on each metal, and other ways of sharing them and their protons, at the minima and saddles of the likelier paths, and a third did so again at those that then seemed to decide the barrier. DFT converged those that seemed clearly lower, and ωB97M-V chose among them. B3LYP-D4 binds each of a metal's ligands about 10 kJ/mol more weakly than ωB97M-V. That, and its liking for H₃O⁺, were then allowed for in choosing those forms, the paths and the side wells. All structures are closed shells, so no path by way of radicals, or of the solid's own electrons and holes, was searched.", "structures_and_vibrations": "B3LYP-D4 in PySCF, in a C-PCM continuum of water with SMD's radii (but at least 2 Å for metals), then converged the lowest candidates, followed each saddle downhill to both its ends by relaxations in short steps, and gave the vibrations, by differences of its forces. Its basis is def2-SVP on H to F, and def2-TZVP on heavier atoms without the main groups' f functions, with diffuse functions on N, chalcogens and halogens. Every structure, vibration and energy here is from DFT or beyond. ", "energies": "Final energies are single points by PySCF, in the def2-TZVPD basis with density fitting, in SMD's continuum of water at 25 °C, with SMD18's radii for Br and I and at least 2 Å for each metal. Elements past Kr have def2's scalar-relativistic core potentials, and there is no other relativity, no spin–orbit coupling and no counterpoise correction. The second continuum is C-PCM, with 1.2 times the van der Waals radii (1.32 Å for H, and at least 2.4 Å for metals) and no surface tensions. The values in a vacuum are on the same structures. There most ions with two or more negative charges don't bind their last electrons, which only the basis holds in. CCSD(T) is a composite estimate of its basis limit in a vacuum, with ωB97M-V's solvation energy added: Hartree–Fock in quadruple zeta, MP2's correlation extrapolated from triple and quadruple zeta (both by PySCF), and Psi4's DLPNO-CCSD(T) less its local MP2 in triple zeta, with its normal cut-offs, but for a tight one on pairs and looser ones on triples. The bases are jun-cc-pV(n+d)Z for H, B to F and Al to Cl, cc-pwCVnZ for the d block, and aug-cc-pwCVnZ less its highest diffuse shell for the heavier p block, with core potentials from Cu on. The d block's outer cores and the heavier p block's d shells are correlated, and other cores are frozen. On 14 small reactions of ours, the local approximation was 0.014 eV (0.6% of their mean size) from canonical CCSD(T) on average, and at most 0.04 eV (3%), and bound every complex a little too weakly.", "charges_and_bond_orders": "Charges, Wiberg's bond orders (both in intrinsic atomic orbitals) and frontier levels are ωB97M-V's in SMD. Atoms are numbered by their lines in that point's own structure, and angles are in degrees.", "free_energies": "A free energy adds to each method's energy the zero-point and thermal terms of a rigid rotor and harmonic oscillator, with Grimme's free-rotor entropy for soft modes, at 1 mol/L. Each state is the lowest arrangement that was found for it, with no symmetry number or entropy of conformers, so values are for one bond. Changes of conformer and of hydrogen bonds, the moves of protons away from an intermediate's centre or within the reactants' and products' complexes, and a metal's uptake of water are all taken to be fast.", "barriers_and_rates": "The barrier is the largest rise in free energy along the path, from the separate reactants, their complex, or any intermediate that is reached before that rise's top. B3LYP-D4, with estimated thermal terms, judges which minima off the path are so reached. But where such a minimum seemed deep enough to raise the barrier, and its way in lay within about 30 kJ/mol of that top, ωB97M-V at 25 °C settles it for all methods. Every method's barrier is along the path that is lowest by ωB97M-V, which needn't be its own lowest. Rates are Eyring's, with no tunnelling or recrossing. The continuum is that of pure water at 25 °C at every temperature, which is a rough stand-in for a hot or concentrated bath, and its own entropy is counted in the energy. Bringing molecules together costs a gas's entropy here, so a barrier from the separate reactants probably grows too fast with temperature, by roughly 15 kJ/mol in 100 K, and these rates give no reliable activation energy."}, "known_errors": "These calculations missed their check against measurements, in every method. On 31 measured rates of molecules in water, ωB97M-V's barriers are 13 kJ/mol (17%) off on average, which is over a hundredfold in rate. It orders 49 of 53 clearly different pairs of molecules' rates rightly, but its differences are about as far off as the measured ones are large. Against 19 etch rates of Si, Ge and their compounds, each taken as one site's barrier, it's 27 kJ/mol (30%) off, and orders only 16 of 21 clear pairs rightly, so it doesn't predict selectivities. Its 22 activation energies are 30 kJ/mol (51%) too low on average. No molecule tested an oxidation, fluoride's attack on Si, or any bond of Si or Ge but Si–O, and nothing tested HfO₂, ZrO₂, a low-k film or any III–V compound but AlN. For metals, ωB97M-V's barriers are 15 kJ/mol (29%) too low on average for eight exchanges on dissolved Al and Ga. Against nine etch rates of metals' oxides they are 44 (54%) too low, and order only 8 of 14 clear pairs rightly. In our own tests, three new searches in place of the one, with an earlier and less thorough way of following them up, moved 102 barriers by 4 kJ/mol (6%) on average, 13 of them by over 10, and by at most 26. Converging and vibrating the structures again in a triple-zeta basis on every atom moved 21 smaller cases' barriers by 1.2 kJ/mol (1.4%) on average, and by at most 4. The forces leave out the grid's response. Adding it, on a finer grid, moved 34 structures' free energies by 0.3 kJ/mol on average (0.4% of a typical barrier), and by at most 3.", "separate_reactants": {"about": "The zero of every level is the cluster alone at 1 mol/L, and the etchant together with its waters at 1 mol/L, each in the continuum. Its metal has taken up no more water there, so the other levels include any that it then binds.", "cluster": {"centre": "Ti2", "centre's_charge": 1.52, "centre's_neighbours": [{"atoms": "Ti2–O7", "group": "O(Si), which leaves", "length_ang": 1.807, "bond_order": 0.95, "charge": -0.88, "hydrogen_bonds_accepted": 0}, {"atoms": "Ti2–O1", "group": "OH", "length_ang": 1.821, "bond_order": 0.98, "charge": -0.79, "hydrogen_bonds_accepted": 0, "angle_from_the_leaving_atom": 108}, {"atoms": "Ti2–O3", "group": "O(Si)", "length_ang": 1.801, "bond_order": 0.95, "charge": -0.88, "hydrogen_bonds_accepted": 0, "angle_from_the_leaving_atom": 110}, {"atoms": "Ti2–O5", "group": "O(Si)", "length_ang": 1.805, "bond_order": 0.94, "charge": -0.88, "hydrogen_bonds_accepted": 0, "angle_from_the_leaving_atom": 110}], "highest_filled_eV": -10.796, "lowest_empty_eV": 0.553, "imaginary_modes_counted_as_real_per_cm": ["7i"]}, "etchant_with_its_waters": {"molecules": "H₃PO₄ + 3 H₂O", "highest_filled_eV": -11.023, "imaginary_modes_counted_as_real_per_cm": ["14i"]}}, "mechanism": "binding first: the metal takes a new group, beside its waters or in place of one, and the bond breaks afterwards", "lowest_path_found": [{"point": "the reactants' complex", "molecules": "Si₃TiH₁₅O₆⁺ + H₂PO₄⁻ + H₂O", "free_energy_at_25_C_kJ_per_mol": {"ωB97M-V": -4.1, "PBE0-D3(BJ)": 4.0, "r²SCAN-D4": -7.3, "LC-ωPBE-D3(BJ)": 0.3, "ωB97M-V in C-PCM": -4.3}, "energy_without_thermal_terms_by_ωB97M-V_kJ_per_mol": -96.2, "centre": "Ti2", "centre's_charge": 1.48, "centre's_neighbours": [{"atoms": "Ti2–O7", "group": "O(Si), which leaves", "length_ang": 1.821, "bond_order": 0.97, "charge": -0.85, "hydrogen_bonds_accepted": 0}, {"atoms": "Ti2–O1", "group": "OH₂", "length_ang": 2.175, "bond_order": 0.3, "charge": -0.71, "hydrogen_bonds_accepted": 0, "angle_from_the_leaving_atom": 89}, {"atoms": "Ti2–O3", "group": "O(Si)", "length_ang": 1.823, "bond_order": 0.96, "charge": -0.85, "hydrogen_bonds_accepted": 0, "angle_from_the_leaving_atom": 101}, {"atoms": "Ti2–O5", "group": "O(Si)", "length_ang": 1.818, "bond_order": 0.95, "charge": -0.86, "hydrogen_bonds_accepted": 0, "angle_from_the_leaving_atom": 100}, {"atoms": "Ti2–O15", "group": "OH₂", "length_ang": 2.187, "bond_order": 0.29, "charge": -0.72, "hydrogen_bonds_accepted": 0, "angle_from_the_leaving_atom": 167}, {"atoms": "Ti2–O16", "group": "OH₂", "length_ang": 2.126, "bond_order": 0.35, "charge": -0.72, "hydrogen_bonds_accepted": 0, "angle_from_the_leaving_atom": 89}]}, {"point": "saddle 1", "what": "Between the two ends of its descents, Ti2–O13 forms.", "unstable_mode_per_cm": "61i", "that_mode_mostly_changes": ["Ti2–O13"], "free_energy_at_25_C_kJ_per_mol": {"ωB97M-V": 30.6, "PBE0-D3(BJ)": 24.9, "r²SCAN-D4": 23.0, "LC-ωPBE-D3(BJ)": 27.1, "ωB97M-V in C-PCM": 28.6}, "energy_without_thermal_terms_by_ωB97M-V_kJ_per_mol": -46.6, "centre": "Ti2", "centre's_charge": 1.51, "centre's_neighbours": [{"atoms": "Ti2–O7", "group": "O(Si), which leaves", "length_ang": 1.861, "bond_order": 0.78, "charge": -0.91, "hydrogen_bonds_accepted": 1}, {"atoms": "Ti2–O1", "group": "OH", "length_ang": 1.811, "bond_order": 0.99, "charge": -0.77, "hydrogen_bonds_accepted": 1, "angle_from_the_leaving_atom": 112}, {"atoms": "Ti2–O3", "group": "O(Si)", "length_ang": 1.796, "bond_order": 0.99, "charge": -0.86, "hydrogen_bonds_accepted": 0, "angle_from_the_leaving_atom": 113}, {"atoms": "Ti2–O5", "group": "O(Si)", "length_ang": 1.802, "bond_order": 0.99, "charge": -0.85, "hydrogen_bonds_accepted": 0, "angle_from_the_leaving_atom": 102}, {"atoms": "Ti2–O13", "group": "O(P)", "length_ang": 3.04, "bond_order": 0.05, "charge": -1.01, "hydrogen_bonds_accepted": 1, "angle_from_the_leaving_atom": 81}], "other_imaginary_modes_counted_as_real_per_cm": ["16i"]}, {"point": "intermediate 1", "what": "an intermediate with the bond whole, and a new group other than water on the metal", "molecules": "Si₃TiH₁₅PO₉ + 2 H₂O", "free_energy_at_25_C_kJ_per_mol": {"ωB97M-V": -28.6, "PBE0-D3(BJ)": -21.8, "r²SCAN-D4": -32.0, "LC-ωPBE-D3(BJ)": -25.8, "ωB97M-V in C-PCM": -32.2}, "energy_without_thermal_terms_by_ωB97M-V_kJ_per_mol": -116.7, "centre": "Ti2", "centre's_charge": 1.47, "centre's_neighbours": [{"atoms": "Ti2–O7", "group": "O(Si), which leaves", "length_ang": 1.83, "bond_order": 0.92, "charge": -0.86, "hydrogen_bonds_accepted": 0}, {"atoms": "Ti2–O1", "group": "OH₂", "length_ang": 2.194, "bond_order": 0.29, "charge": -0.72, "hydrogen_bonds_accepted": 0, "angle_from_the_leaving_atom": 86}, {"atoms": "Ti2–O3", "group": "O(Si)", "length_ang": 1.833, "bond_order": 0.94, "charge": -0.86, "hydrogen_bonds_accepted": 0, "angle_from_the_leaving_atom": 99}, {"atoms": "Ti2–O5", "group": "O(Si)", "length_ang": 1.87, "bond_order": 0.81, "charge": -0.88, "hydrogen_bonds_accepted": 1, "angle_from_the_leaving_atom": 96}, {"atoms": "Ti2–O9", "group": "O(P)", "length_ang": 1.966, "bond_order": 0.55, "charge": -0.94, "hydrogen_bonds_accepted": 0, "angle_from_the_leaving_atom": 165}, {"atoms": "Ti2–O16", "group": "OH₂", "length_ang": 2.193, "bond_order": 0.29, "charge": -0.71, "hydrogen_bonds_accepted": 0, "angle_from_the_leaving_atom": 86}]}, {"point": "saddle 2", "what": "Between the two ends of its descents, H28 moves from O11 to O7.", "unstable_mode_per_cm": "518i", "that_mode_mostly_changes": ["O7–H28", "O11–H28"], "free_energy_at_25_C_kJ_per_mol": {"ωB97M-V": -9.3, "PBE0-D3(BJ)": -5.5, "r²SCAN-D4": -18.9, "LC-ωPBE-D3(BJ)": -8.9, "ωB97M-V in C-PCM": -20.3}, "energy_without_thermal_terms_by_ωB97M-V_kJ_per_mol": -83.1, "note": "By ωB97M-V, with the thermal terms, it lies under a neighbouring minimum, and so is no barrier from that side.", "centre": "Ti2", "centre's_charge": 1.48, "centre's_neighbours": [{"atoms": "Ti2–O7", "group": "O(Si), which leaves", "length_ang": 2.049, "bond_order": 0.44, "charge": -0.93, "hydrogen_bonds_accepted": 1}, {"atoms": "Ti2–O1", "group": "OH", "length_ang": 1.87, "bond_order": 0.86, "charge": -0.76, "hydrogen_bonds_accepted": 1, "angle_from_the_leaving_atom": 93}, {"atoms": "Ti2–O3", "group": "O(Si)", "length_ang": 1.854, "bond_order": 0.87, "charge": -0.89, "hydrogen_bonds_accepted": 0, "angle_from_the_leaving_atom": 164}, {"atoms": "Ti2–O5", "group": "O(Si)", "length_ang": 1.826, "bond_order": 0.94, "charge": -0.85, "hydrogen_bonds_accepted": 0, "angle_from_the_leaving_atom": 89}, {"atoms": "Ti2–O13", "group": "O(P)", "length_ang": 2.042, "bond_order": 0.43, "charge": -0.96, "hydrogen_bonds_accepted": 0, "angle_from_the_leaving_atom": 84}, {"atoms": "Ti2–O16", "group": "OH₂", "length_ang": 2.246, "bond_order": 0.25, "charge": -0.72, "hydrogen_bonds_accepted": 0, "angle_from_the_leaving_atom": 80}], "other_changing_bonds": [{"atoms": "O7–H28", "length_ang": 1.268, "bond_order": 0.35}, {"atoms": "O11–H28", "length_ang": 1.149, "bond_order": 0.48}]}, {"point": "intermediate 2", "what": "an intermediate with the bond whole, and a new group other than water on the metal", "molecules": "Si₃TiH₁₅PO₉ + 2 H₂O", "free_energy_at_25_C_kJ_per_mol": {"ωB97M-V": -8.0, "PBE0-D3(BJ)": -1.5, "r²SCAN-D4": -11.2, "LC-ωPBE-D3(BJ)": -6.4, "ωB97M-V in C-PCM": -15.2}, "energy_without_thermal_terms_by_ωB97M-V_kJ_per_mol": -92.7, "centre": "Ti2", "centre's_charge": 1.47, "centre's_neighbours": [{"atoms": "Ti2–O7", "group": "OH(Si), which leaves", "length_ang": 2.169, "bond_order": 0.29, "charge": -0.86, "hydrogen_bonds_accepted": 0}, {"atoms": "Ti2–O1", "group": "OH", "length_ang": 1.866, "bond_order": 0.88, "charge": -0.76, "hydrogen_bonds_accepted": 1, "angle_from_the_leaving_atom": 91}, {"atoms": "Ti2–O3", "group": "O(Si)", "length_ang": 1.834, "bond_order": 0.92, "charge": -0.87, "hydrogen_bonds_accepted": 0, "angle_from_the_leaving_atom": 167}, {"atoms": "Ti2–O5", "group": "O(Si)", "length_ang": 1.832, "bond_order": 0.91, "charge": -0.87, "hydrogen_bonds_accepted": 0, "angle_from_the_leaving_atom": 84}, {"atoms": "Ti2–O13", "group": "O(P)", "length_ang": 1.974, "bond_order": 0.54, "charge": -0.94, "hydrogen_bonds_accepted": 0, "angle_from_the_leaving_atom": 83}, {"atoms": "Ti2–O16", "group": "OH₂", "length_ang": 2.222, "bond_order": 0.26, "charge": -0.72, "hydrogen_bonds_accepted": 0, "angle_from_the_leaving_atom": 80}]}, {"point": "held point 1", "what": "No lower saddle was found for this part, in which Ti2–O7 breaks. In its place this is the structure relaxed with Ti2–O7 held apart, from which DFT falls to the bonded side when it's let go.", "force_left_on_that_bond_eV_per_ang": 0.03, "free_energy_at_25_C_kJ_per_mol": {"ωB97M-V": 24.5, "PBE0-D3(BJ)": 15.0, "r²SCAN-D4": 18.7, "LC-ωPBE-D3(BJ)": 17.7, "ωB97M-V in C-PCM": 26.7}, "energy_without_thermal_terms_by_ωB97M-V_kJ_per_mol": -52.0, "centre": "Ti2", "centre's_charge": 1.51, "centre's_neighbours": [{"atoms": "Ti2–O7", "group": "OH(Si), which leaves", "length_ang": 3.639, "bond_order": 0, "charge": -0.89, "hydrogen_bonds_accepted": 1}, {"atoms": "Ti2–O1", "group": "OH", "length_ang": 1.783, "bond_order": 1.11, "charge": -0.76, "hydrogen_bonds_accepted": 0, "angle_from_the_leaving_atom": 172}, {"atoms": "Ti2–O3", "group": "O(Si)", "length_ang": 1.799, "bond_order": 0.95, "charge": -0.87, "hydrogen_bonds_accepted": 0, "angle_from_the_leaving_atom": 74}, {"atoms": "Ti2–O5", "group": "O(Si)", "length_ang": 1.808, "bond_order": 0.94, "charge": -0.87, "hydrogen_bonds_accepted": 0, "angle_from_the_leaving_atom": 72}, {"atoms": "Ti2–O9", "group": "O(P)", "length_ang": 1.846, "bond_order": 0.78, "charge": -0.89, "hydrogen_bonds_accepted": 0, "angle_from_the_leaving_atom": 67}]}, {"point": "the products' complex", "molecules": "Si₂TiH₁₃PO₉ + SiH₄O + H₂O", "free_energy_at_25_C_kJ_per_mol": {"ωB97M-V": -3.2, "PBE0-D3(BJ)": 3.9, "r²SCAN-D4": -6.4, "LC-ωPBE-D3(BJ)": 0.3, "ωB97M-V in C-PCM": -7.1}, "energy_without_thermal_terms_by_ωB97M-V_kJ_per_mol": -90.8, "centre": "Ti2", "centre's_charge": 1.48, "centre's_neighbours": [{"atoms": "Ti2–O7", "group": "OH(Si), which leaves", "length_ang": 3.887, "bond_order": 0, "charge": -0.9, "hydrogen_bonds_accepted": 1}, {"atoms": "Ti2–O1", "group": "OH₂", "length_ang": 2.188, "bond_order": 0.29, "charge": -0.71, "hydrogen_bonds_accepted": 0}, {"atoms": "Ti2–O3", "group": "O(Si)", "length_ang": 1.834, "bond_order": 0.93, "charge": -0.86, "hydrogen_bonds_accepted": 0}, {"atoms": "Ti2–O5", "group": "O(Si)", "length_ang": 1.824, "bond_order": 0.96, "charge": -0.85, "hydrogen_bonds_accepted": 0}, {"atoms": "Ti2–O13", "group": "O(P)", "length_ang": 1.98, "bond_order": 0.52, "charge": -0.95, "hydrogen_bonds_accepted": 0}, {"atoms": "Ti2–O15", "group": "OH₂", "length_ang": 2.21, "bond_order": 0.28, "charge": -0.73, "hydrogen_bonds_accepted": 0}, {"atoms": "Ti2–O16", "group": "OH", "length_ang": 1.874, "bond_order": 0.83, "charge": -0.76, "hydrogen_bonds_accepted": 1}]}], "barrier": {"at_25_C_kJ_per_mol": {"ωB97M-V": 53.0, "PBE0-D3(BJ)": 36.8, "r²SCAN-D4": 50.7, "LC-ωPBE-D3(BJ)": 43.5, "ωB97M-V in C-PCM": 58.9}, "range_over_the_methods_kJ_per_mol": 22.1, "that_range_as_percent_of_ωB97M-V's_barrier": 42, "by_ωB97M-V_it_runs": "from intermediate 1 to held point 1", "its_parts_by_ωB97M-V_kJ_per_mol": {"energy_in_a_vacuum": 57.7, "the_continuum": 7.0, "zero_point_energy": -9.0, "thermal_enthalpy": 0.5, "minus_T_times_entropy": -3.2}, "the_same_rise_by_the_structures'_B3LYP-D4_kJ_per_mol": 26.9}, "rates": [{"celsius": 25, "barrier_by_ωB97M-V_kJ_per_mol": 53.0, "log10_of_the_rate_per_second_with_1_mol_per_L_of_etchant": {"ωB97M-V": 3.5, "PBE0-D3(BJ)": 6.3, "r²SCAN-D4": 3.9, "LC-ωPBE-D3(BJ)": 5.2, "ωB97M-V in C-PCM": 2.5}}, {"celsius": 80, "barrier_by_ωB97M-V_kJ_per_mol": 53.0, "log10_of_the_rate_per_second_with_1_mol_per_L_of_etchant": {"ωB97M-V": 5.0, "PBE0-D3(BJ)": 7.3, "r²SCAN-D4": 5.4, "LC-ωPBE-D3(BJ)": 6.4, "ωB97M-V in C-PCM": 4.2}}, {"celsius": 160, "barrier_by_ωB97M-V_kJ_per_mol": 62.4, "log10_of_the_rate_per_second_with_1_mol_per_L_of_etchant": {"ωB97M-V": 5.4, "PBE0-D3(BJ)": 6.1, "r²SCAN-D4": 6.3, "LC-ωPBE-D3(BJ)": 5.9, "ωB97M-V in C-PCM": 5.7}}], "another_path": {"mechanism": "binding first: the metal takes a new group, beside its waters or in place of one, and the bond breaks afterwards", "points": ["the reactants' complex", {"point": "saddle 3", "what": "Between the two ends of its descents, Ti2–O13 forms.", "unstable_mode_per_cm": "40i", "that_mode_mostly_changes": ["Ti2–O13"], "free_energy_at_25_C_kJ_per_mol": {"ωB97M-V": 35.4, "PBE0-D3(BJ)": 34.5, "r²SCAN-D4": 27.2, "LC-ωPBE-D3(BJ)": 34.6, "ωB97M-V in C-PCM": 41.6}, "energy_without_thermal_terms_by_ωB97M-V_kJ_per_mol": -50.9, "centre": "Ti2", "centre's_charge": 1.5, "centre's_neighbours": [{"atoms": "Ti2–O7", "group": "O(Si), which leaves", "length_ang": 1.81, "bond_order": 0.97, "charge": -0.86, "hydrogen_bonds_accepted": 0}, {"atoms": "Ti2–O1", "group": "OH₂", "length_ang": 2.174, "bond_order": 0.31, "charge": -0.72, "hydrogen_bonds_accepted": 0, "angle_from_the_leaving_atom": 88}, {"atoms": "Ti2–O3", "group": "O(Si)", "length_ang": 1.806, "bond_order": 1.0, "charge": -0.84, "hydrogen_bonds_accepted": 0, "angle_from_the_leaving_atom": 99}, {"atoms": "Ti2–O5", "group": "O(Si)", "length_ang": 1.79, "bond_order": 1.05, "charge": -0.82, "hydrogen_bonds_accepted": 0, "angle_from_the_leaving_atom": 108}, {"atoms": "Ti2–O13", "group": "OH(P)", "length_ang": 3.221, "bond_order": 0, "charge": -0.87, "hydrogen_bonds_accepted": 0, "angle_from_the_leaving_atom": 70}, {"atoms": "Ti2–O15", "group": "OH₂", "length_ang": 2.045, "bond_order": 0.44, "charge": -0.71, "hydrogen_bonds_accepted": 0, "angle_from_the_leaving_atom": 138}]}, {"point": "intermediate 3", "what": "an intermediate with the bond whole, and a new group other than water on the metal", "molecules": "Si₃TiH₁₅PO₉ + 2 H₂O", "free_energy_at_25_C_kJ_per_mol": {"ωB97M-V": 17.8, "PBE0-D3(BJ)": 22.3, "r²SCAN-D4": 10.7, "LC-ωPBE-D3(BJ)": 18.1, "ωB97M-V in C-PCM": 22.6}, "energy_without_thermal_terms_by_ωB97M-V_kJ_per_mol": -73.1, "centre": "Ti2", "centre's_charge": 1.46, "centre's_neighbours": [{"atoms": "Ti2–O7", "group": "O(Si), which leaves", "length_ang": 1.809, "bond_order": 1.0, "charge": -0.84, "hydrogen_bonds_accepted": 0}, {"atoms": "Ti2–O1", "group": "OH₂", "length_ang": 2.192, "bond_order": 0.29, "charge": -0.7, "hydrogen_bonds_accepted": 0, "angle_from_the_leaving_atom": 89}, {"atoms": "Ti2–O3", "group": "O(Si)", "length_ang": 1.813, "bond_order": 0.99, "charge": -0.84, "hydrogen_bonds_accepted": 0, "angle_from_the_leaving_atom": 101}, {"atoms": "Ti2–O5", "group": "O(Si)", "length_ang": 1.82, "bond_order": 0.96, "charge": -0.85, "hydrogen_bonds_accepted": 0, "angle_from_the_leaving_atom": 102}, {"atoms": "Ti2–O13", "group": "OH(P)", "length_ang": 2.203, "bond_order": 0.27, "charge": -0.84, "hydrogen_bonds_accepted": 0, "angle_from_the_leaving_atom": 166}, {"atoms": "Ti2–O15", "group": "OH₂", "length_ang": 2.149, "bond_order": 0.33, "charge": -0.72, "hydrogen_bonds_accepted": 0, "angle_from_the_leaving_atom": 89}]}, {"point": "saddle 4", "what": "Between the two ends of its descents, H28 moves from O13 to O14, H31 moves from O14 to O16 and H34 moves from O16 to O9.", "unstable_mode_per_cm": "582i", "that_mode_mostly_changes": ["O14–H28", "O13–H28"], "free_energy_at_25_C_kJ_per_mol": {"ωB97M-V": 14.9, "PBE0-D3(BJ)": 16.1, "r²SCAN-D4": 2.5, "LC-ωPBE-D3(BJ)": 13.2, "ωB97M-V in C-PCM": 21.5}, "energy_without_thermal_terms_by_ωB97M-V_kJ_per_mol": -69.2, "note": "By ωB97M-V, with the thermal terms, it lies under a neighbouring minimum, and so is no barrier from that side.", "centre": "Ti2", "centre's_charge": 1.46, "centre's_neighbours": [{"atoms": "Ti2–O7", "group": "O(Si), which leaves", "length_ang": 1.816, "bond_order": 0.97, "charge": -0.84, "hydrogen_bonds_accepted": 0}, {"atoms": "Ti2–O1", "group": "OH₂", "length_ang": 2.194, "bond_order": 0.28, "charge": -0.7, "hydrogen_bonds_accepted": 0, "angle_from_the_leaving_atom": 88}, {"atoms": "Ti2–O3", "group": "O(Si)", "length_ang": 1.818, "bond_order": 0.97, "charge": -0.85, "hydrogen_bonds_accepted": 0, "angle_from_the_leaving_atom": 101}, {"atoms": "Ti2–O5", "group": "O(Si)", "length_ang": 1.824, "bond_order": 0.95, "charge": -0.85, "hydrogen_bonds_accepted": 0, "angle_from_the_leaving_atom": 101}, {"atoms": "Ti2–O13", "group": "OH(P)", "length_ang": 2.156, "bond_order": 0.31, "charge": -0.89, "hydrogen_bonds_accepted": 0, "angle_from_the_leaving_atom": 166}, {"atoms": "Ti2–O15", "group": "OH₂", "length_ang": 2.153, "bond_order": 0.33, "charge": -0.72, "hydrogen_bonds_accepted": 0, "angle_from_the_leaving_atom": 88}], "other_changing_bonds": [{"atoms": "O13–H28", "length_ang": 1.184, "bond_order": 0.43}, {"atoms": "O14–H28", "length_ang": 1.233, "bond_order": 0.39}, {"atoms": "O16–H31", "length_ang": 1.614, "bond_order": 0.15}]}, "intermediate 1", "saddle 2", "intermediate 2", "held point 1", "the products' complex"], "barrier_at_25_C_kJ_per_mol": {"ωB97M-V": 53.0, "PBE0-D3(BJ)": 36.8, "r²SCAN-D4": 50.7, "LC-ωPBE-D3(BJ)": 43.5, "ωB97M-V in C-PCM": 58.9}}, "net_reaction": {"about": "That bond's reaction with the neutral reagent, between separate molecules in the continuum with no explicit water, each at 1 mol/L but for water, which is pure. Against eight measured equilibria, ωB97M-V's net reactions are 28 kJ/mol (109%) too favourable for the four in which HF replaces a borate's OH, and 6 (47%) off on average for the rest.", "smiles": "O=P(O)(O)O + [OH][Ti]([O][SiH3])([O][SiH3])[O][SiH3] >> O=P(O)(O)[O][Ti]([OH])([O][SiH3])[O][SiH3] + O[SiH3]", "free_energy_at_25_C_kJ_per_mol": {"ωB97M-V": 6.8, "PBE0-D3(BJ)": 6.0, "r²SCAN-D4": 8.1, "LC-ωPBE-D3(BJ)": 4.1, "CCSD(T)": 8.1, "ωB97M-V in C-PCM": 15.3}, "energy_without_thermal_terms_by_ωB97M-V_kJ_per_mol": -10.1}, "other_saddles_or_held_points": {"about": "These are the structures' own B3LYP-D4 energies, with no thermal terms, above the reactants' complex. None is on the paths above.", "list": [{"between": ["the reactants' complex", "intermediate 2"], "is_a_saddle": true, "energy_kJ_per_mol": 59.7, "changing_bonds_ang": ["Ti–O 2.95", "O–H 1.05", "O–H 1.44"]}]}, "starts_in_the_search": 9454, "doubts": ["Some of these results are doubtful; see the notes after them."], "series": ["M(OSiH₃)₂(OH)–OSiH₃, in which what changes is the element M", "Ti(OSiH₃)₂(OH)–OSiH₃ with each etchant"], "structures_ang": {"the separate cluster": ["O 1.269 -1.423 2.219", "Ti 0.492 -0.618 0.782", "O -1.179 -0.075 1.178", "Si -2.641 0.679 1.158", "O 1.432 0.839 0.281", "Si 1.769 2.335 -0.317", "O 0.451 -1.814 -0.571", "Si 0.223 -2.368 -2.105", "H 1.344 -1.009 3.094", "H -2.449 2.135 0.949", "H -3.471 0.128 0.058", "H -3.324 0.451 2.455", "H 2.360 2.204 -1.671", "H 2.735 3.013 0.581", "H 0.523 3.136 -0.398", "H -1.205 -2.221 -2.484", "H 1.065 -1.593 -3.049", "H 0.605 -3.800 -2.161"], "the reactants' complex": ["O -1.049 0.810 -0.409", "Ti -0.357 -1.100 0.367", "O 0.570 -2.483 1.110", "Si 1.663 -2.899 2.265", "O -1.806 -1.026 1.462", "Si -3.351 -1.059 2.008", "O -1.092 -1.913 -1.088", "Si -2.291 -1.778 -2.208", "O 2.420 1.610 0.348", "P 1.932 2.808 -0.422", "O 0.691 2.645 -1.253", "O 3.173 3.264 -1.325", "O 1.632 4.036 0.562", "O 0.866 0.635 -3.153", "O 0.671 0.212 1.782", "O 1.333 -0.595 -0.821", "H -1.675 1.268 0.172", "H 1.136 -2.579 3.616", "H 1.913 -4.360 2.176", "H 2.940 -2.174 2.053", "H -3.350 -1.136 3.490", "H -4.062 0.175 1.585", "H -4.057 -2.243 1.456", "H -3.521 -1.240 -1.575", "H -2.573 -3.121 -2.771", "H -1.869 -0.870 -3.304", "H -0.395 1.503 -0.712", "H 2.347 4.233 1.191", "H 2.985 4.008 -1.923", "H 0.764 1.464 -2.631", "H -0.012 0.460 -3.526", "H 1.338 0.831 1.372", "H 0.061 0.767 2.292", "H 1.901 0.122 -0.443", "H 1.121 -0.275 -1.743"], "saddle 1": ["O 1.386 -1.610 0.996", "Ti 0.519 -1.317 -0.567", "O -1.253 -1.606 -0.534", "Si -2.796 -1.255 -0.065", "O 1.246 -2.474 -1.741", "Si 1.395 -3.384 -3.107", "O 0.978 0.326 -1.310", "Si 2.149 0.847 -2.366", "O -0.370 2.364 -0.205", "P -0.469 1.959 1.323", "O 0.865 2.354 2.041", "O -1.473 2.981 1.937", "O -0.819 0.517 1.454", "O -3.892 2.883 1.028", "O -0.093 -1.358 3.202", "O 2.802 0.686 1.716", "H -0.440 -0.569 2.714", "H -3.148 0.143 -0.407", "H -2.976 -1.498 1.384", "H -3.699 -2.165 -0.816", "H 1.094 -4.800 -2.784", "H 0.451 -2.900 -4.144", "H 2.785 -3.274 -3.612", "H 3.486 0.712 -1.739", "H 2.100 0.038 -3.608", "H 1.883 2.271 -2.677", "H 0.062 1.637 -0.732", "H 1.641 1.699 1.905", "H -2.423 2.944 1.567", "H -4.004 2.070 0.508", "H -4.067 3.604 0.401", "H 0.897 -1.625 1.871", "H 0.397 -1.000 3.958", "H 3.392 0.960 0.997", "H 2.392 -0.157 1.409"], "intermediate 1": ["O 1.264 -1.517 -0.907", "Ti 0.017 -0.420 0.528", "O -0.827 0.767 1.639", "Si -1.470 2.280 1.572", "O -1.445 -1.450 -0.020", "Si -2.000 -2.932 0.447", "O 0.644 -1.603 1.776", "Si 1.586 -2.710 2.534", "O -0.162 0.833 -0.976", "P 0.222 1.122 -2.433", "O -1.100 1.170 -3.286", "O 1.226 0.143 -2.965", "O 0.723 2.618 -2.530", "O 2.148 3.114 -0.337", "O -2.828 -0.437 -2.212", "O 1.914 0.641 0.815", "H 2.160 -1.730 -0.602", "H -2.011 2.623 2.912", "H -0.429 3.274 1.206", "H -2.570 2.338 0.578", "H -0.955 -3.967 0.252", "H -2.401 -2.911 1.876", "H -3.182 -3.271 -0.385", "H 0.737 -3.804 3.068", "H 2.314 -2.065 3.656", "H 2.572 -3.279 1.580", "H -1.824 0.554 -2.918", "H 1.322 2.874 -1.769", "H 1.374 -1.003 -1.758", "H 1.680 3.766 0.212", "H 3.055 3.449 -0.423", "H -2.354 -0.759 -1.408", "H -3.608 0.031 -1.877", "H 2.201 0.721 1.737", "H 2.004 1.542 0.415"], "saddle 2": ["O -2.317 -0.382 0.414", "Ti -0.725 -0.085 -0.521", "O -0.555 -1.735 -1.351", "Si 0.210 -3.166 -1.114", "O -1.392 0.858 -1.935", "Si -1.531 1.396 -3.477", "O -0.343 1.681 0.446", "Si -0.741 3.204 -0.043", "O 2.400 -0.894 2.532", "P 0.906 -0.458 2.351", "O 0.782 1.072 2.483", "O 0.190 -1.189 3.525", "O 0.357 -0.897 1.009", "O 3.545 -0.070 0.303", "O -2.305 -1.309 2.968", "O 1.319 0.364 -1.338", "H -3.044 0.247 0.286", "H -0.057 -4.047 -2.280", "H 1.678 -2.974 -0.996", "H -0.288 -3.843 0.111", "H -2.097 0.322 -4.333", "H -0.199 1.786 -4.006", "H -2.433 2.574 -3.513", "H -0.268 4.157 0.994", "H -2.210 3.350 -0.193", "H -0.093 3.542 -1.334", "H -0.828 -1.272 3.367", "H 0.249 1.471 1.547", "H 4.138 -0.718 -0.114", "H 4.073 0.742 0.382", "H 2.961 -0.598 1.751", "H -2.344 -0.995 2.023", "H -2.644 -2.217 2.953", "H 1.525 -0.110 -2.158", "H 2.084 0.196 -0.738"], "intermediate 2": ["O 1.956 0.362 -1.273", "Ti 0.185 -0.002 -0.812", "O -0.002 -1.697 -1.488", "Si -0.071 -3.271 -1.025", "O -0.639 0.945 -2.145", "Si -1.683 1.276 -3.365", "O 0.061 1.861 0.292", "Si -0.473 3.342 -0.266", "O 2.595 -0.600 2.658", "P 1.076 -0.302 2.383", "O 0.702 1.130 2.652", "O 0.374 -1.312 3.370", "O 0.746 -0.714 0.942", "O 3.939 0.194 0.587", "O -2.026 -1.795 2.346", "O -1.832 -0.212 0.096", "H 2.133 0.961 -2.016", "H -0.421 -4.102 -2.205", "H 1.244 -3.713 -0.495", "H -1.103 -3.466 0.025", "H -3.081 1.102 -2.895", "H -1.435 0.356 -4.504", "H -1.494 2.676 -3.817", "H -0.326 4.303 0.852", "H -1.893 3.257 -0.672", "H 0.361 3.758 -1.413", "H -0.568 -1.518 3.095", "H 0.286 1.722 1.276", "H 3.241 0.290 -0.114", "H 4.316 1.080 0.697", "H 3.189 -0.272 1.894", "H -2.100 -2.719 2.054", "H -2.812 -1.632 2.893", "H -1.908 -0.784 0.898", "H -2.535 -0.503 -0.505"], "held point 1": ["O 0.753 2.392 -2.161", "Ti 0.576 1.338 -0.733", "O -0.688 1.973 0.378", "Si -1.900 2.532 1.334", "O 2.160 1.151 0.117", "Si 3.684 0.575 0.358", "O 0.186 -1.181 1.864", "Si 0.779 -0.334 3.156", "O 0.039 -0.304 -1.386", "P -0.981 -1.234 -2.107", "O -0.474 -2.690 -1.833", "O -2.372 -1.046 -1.391", "O -1.141 -0.952 -3.557", "O 1.201 -2.950 0.088", "O -0.451 1.575 -4.370", "O -2.426 -1.443 1.226", "H 0.285 2.158 -3.024", "H -1.356 3.510 2.306", "H -2.932 3.189 0.494", "H -2.516 1.399 2.068", "H 4.565 1.013 -0.753", "H 4.206 1.104 1.640", "H 3.650 -0.908 0.404", "H 0.399 1.098 3.088", "H 2.251 -0.469 3.092", "H 0.277 -0.897 4.436", "H -1.271 2.054 -4.567", "H 0.205 -2.799 -1.065", "H -2.393 -1.209 -0.401", "H 2.080 -2.646 -0.190", "H -2.767 -2.321 1.466", "H 0.909 -2.300 0.777", "H -0.738 0.662 -4.118", "H -0.788 -1.234 1.693", "H -3.009 -0.808 1.674"], "the products' complex": ["O 1.428 -1.274 -1.525", "Ti -0.218 0.095 -1.077", "O -1.288 -1.357 -0.748", "Si -1.586 -2.396 0.494", "O -0.461 0.279 -2.876", "Si -0.030 0.767 -4.383", "O -1.619 1.983 2.019", "Si -3.017 1.402 2.705", "O 2.548 1.385 1.069", "P 1.518 0.529 1.743", "O 0.756 1.292 2.895", "O 2.168 -0.681 2.530", "O 0.479 -0.035 0.771", "O 2.564 -2.536 0.645", "O 1.471 1.495 -1.343", "O -1.314 1.516 -0.535", "H 2.142 -0.907 -2.070", "H -2.048 -1.663 1.699", "H -2.649 -3.341 0.070", "H -0.364 -3.169 0.832", "H 0.071 2.248 -4.431", "H -1.059 0.316 -5.354", "H 1.282 0.178 -4.754", "H -3.841 0.735 1.669", "H -3.778 2.528 3.301", "H -2.662 0.440 3.775", "H 2.003 -3.309 0.828", "H -0.165 1.602 2.618", "H 1.868 -1.710 -0.751", "H 3.454 -2.895 0.497", "H 2.426 -1.422 1.910", "H 1.995 1.570 -0.494", "H 1.181 2.395 -1.558", "H -1.512 1.856 1.023", "H -1.741 2.087 -1.192"], "saddle 3": ["O -1.484 1.949 0.063", "Ti -0.527 0.384 1.229", "O 0.187 -1.214 1.674", "Si 0.541 -2.812 1.839", "O -1.486 0.815 2.677", "Si -2.010 0.734 4.246", "O 0.981 1.385 1.227", "Si 2.587 1.631 0.942", "O 0.778 -1.290 -3.687", "P 0.867 -1.548 -2.214", "O -0.322 -2.215 -1.553", "O 2.176 -2.445 -1.979", "O 1.219 -0.214 -1.411", "O -0.162 1.915 -2.224", "O -1.654 -0.653 -0.126", "O -0.995 0.628 -4.408", "H -1.428 2.824 0.481", "H -0.644 -3.637 1.503", "H 1.667 -3.171 0.941", "H 0.942 -3.068 3.245", "H -3.483 0.889 4.260", "H -1.379 1.827 5.024", "H -1.631 -0.579 4.821", "H 3.112 2.529 2.000", "H 3.319 0.342 0.985", "H 2.775 2.275 -0.379", "H -1.055 2.038 -0.838", "H 0.737 0.606 -1.722", "H 2.261 -2.808 -1.081", "H 0.353 2.695 -2.481", "H -0.561 1.546 -3.062", "H -2.253 -0.149 -0.700", "H -1.140 -1.339 -0.725", "H -0.393 -0.137 -4.210", "H -1.893 0.267 -4.358"], "intermediate 3": ["O -0.836 -1.986 -1.306", "Ti -1.173 -0.262 0.007", "O -1.053 1.034 1.269", "Si -0.229 1.731 2.511", "O -1.220 0.741 -1.510", "Si -0.846 0.886 -3.105", "O -2.898 -0.778 0.185", "Si -4.246 -1.005 1.103", "O 3.536 -0.536 -0.146", "P 2.224 -1.230 -0.018", "O 1.911 -2.068 1.183", "O 1.968 -2.198 -1.293", "O 1.021 -0.156 -0.158", "O 1.655 2.137 -0.952", "O -0.642 -1.717 1.497", "O 3.980 2.083 0.382", "H -1.267 -2.803 -1.009", "H 0.849 0.828 2.983", "H 0.369 3.009 2.050", "H -1.169 2.004 3.626", "H 0.427 0.185 -3.404", "H -0.708 2.324 -3.441", "H -1.931 0.296 -3.929", "H -4.325 0.050 2.145", "H -4.186 -2.337 1.754", "H -5.442 -0.934 0.230", "H 0.105 -2.221 -1.465", "H 1.290 0.801 -0.507", "H 2.302 -1.841 -2.135", "H 1.011 2.793 -0.645", "H 2.494 2.312 -0.446", "H -1.106 -2.565 1.419", "H 0.342 -1.939 1.499", "H 3.892 1.101 0.292", "H 3.901 2.260 1.332"], "saddle 4": ["O -0.812 -1.940 -1.305", "Ti -1.142 -0.229 0.028", "O -1.062 1.045 1.323", "Si -0.205 1.666 2.584", "O -1.203 0.801 -1.475", "Si -0.864 0.905 -3.081", "O -2.876 -0.753 0.167", "Si -4.242 -1.059 1.028", "O 3.518 -0.516 -0.059", "P 2.189 -1.187 0.060", "O 1.887 -2.024 1.271", "O 1.966 -2.188 -1.205", "O 1.007 -0.127 -0.114", "O 1.601 2.070 -0.929", "O -0.666 -1.716 1.510", "O 3.978 2.115 0.128", "H -1.289 -2.745 -1.049", "H 0.511 0.586 3.304", "H 0.781 2.655 2.082", "H -1.143 2.341 3.515", "H 0.405 0.203 -3.393", "H -0.739 2.335 -3.457", "H -1.964 0.292 -3.868", "H -4.356 -0.093 2.150", "H -4.194 -2.439 1.572", "H -5.420 -0.923 0.137", "H 0.129 -2.203 -1.418", "H 1.296 0.948 -0.516", "H 2.313 -1.838 -2.045", "H 0.980 2.725 -0.570", "H 2.505 2.259 -0.516", "H -1.114 -2.567 1.388", "H 0.323 -1.924 1.539", "H 3.901 1.124 0.159", "H 3.997 2.403 1.054"]}, "notes_on_the_results": {"doubts": ["The highest point of the climb is held point 1, and no saddle, so the barrier is only a rough one."]}, "run_times": ["search by a learned potential (OrbMol-v2) plus a model of solvation (35 atoms): 893 s on 32 vCPUs (AMD EPYC).", "convergence of saddles, with the descents to their ends, by B3LYP-D4 in C-PCM water, in PySCF, 8 runs (35 atoms): 1,263 to 2,857 s each on 16 vCPUs (AMD EPYC, Intel Xeon).", "relaxation of the lowest candidates by B3LYP-D4 in C-PCM water, in PySCF, 7 runs (35 atoms): 494 to 1,457 s each on 16 vCPUs (AMD EPYC, Intel Xeon).", "search by a learned potential (OrbMol-v2) plus a model of solvation, 6 runs (17 to 35 atoms): 207 to 3,369 s each on 16 vCPUs (AMD EPYC, Intel Xeon).", "vibrations by B3LYP-D4 in C-PCM water, in PySCF, 26 runs (35 atoms): 773 to 1,853 s each on 32 vCPUs (AMD EPYC, Intel Xeon).", "def2-TZVPD single points in PySCF, in four functionals in SMD water, and in ωB97M-V also in C-PCM and a vacuum, 14 runs (35 atoms): 1,772 to 2,684 s each on 8 vCPUs (AMD EPYC, Intel Xeon).", "relaxation of the lowest candidates by B3LYP-D4 in C-PCM water, in PySCF, 2 runs (18 to 20 atoms): 323 to 565 s each on 8 vCPUs (AMD EPYC, Intel Xeon).", "vibrations by B3LYP-D4 in C-PCM water, in PySCF, 4 runs (17 to 20 atoms): 212 to 684 s each on 16 vCPUs (AMD EPYC).", "relaxation of the lowest candidates by B3LYP-D4 in C-PCM water, in PySCF, 4 runs (6 to 17 atoms): 17 to 276 s each on 4 vCPUs (AMD EPYC, Intel Xeon).", "def2-TZVPD single points in PySCF, in four functionals in SMD water, and in ωB97M-V also in C-PCM and a vacuum, 6 runs (6 to 20 atoms): 39 to 1,024 s each on 4 vCPUs (AMD EPYC, Intel Xeon).", "search by a learned potential (OrbMol-v2) plus a model of solvation, 2 runs (6 to 8 atoms): 18 to 161 s each on 4 vCPUs (AMD EPYC).", "vibrations by B3LYP-D4 in C-PCM water, in PySCF, 2 runs (6 to 8 atoms): 21 to 79 s each on 4 vCPUs (AMD EPYC)."]}